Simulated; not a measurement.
{"formula": "RbFeBr4", "space_group": "P2_1/m", "property": "relaxed structure and formation energy", "method": {"name": "r²SCAN+U+rVV10 (U = 2.5 eV on Fe)", "program": "dft", "known_error": "On oxides and halides with a U in our tests, it missed measured formation enthalpies by 0.03 eV per atom and volumes by 2% on average. Its competing phases and elements may have used any of our builds. Put on one zero, their energies agreed within 0.13 meV per atom in nine of ten, but about one magnetic run in fifty ended in another state."}, "notes": ["A learned potential took the relaxation's first steps, and DFT finished it. No distortion of lower symmetry was looked for, except any that an order of spins or orbitals brings, so the crystal may be unstable against one.", "The hull is built from a list of measured and predicted phases of these elements, in the same method. Most of those were relaxed by a learned potential and then loosely by DFT, which in a few left the potential's cell as it was.", "The energies of the metals with a U, and of O₂, F₂ and Cl₂, each have a shift that is fitted to measured formation enthalpies.", "A label such as Br1 counts that element's sites, in the structure's order.", "The formation energy is relative to bcc Rb, Fe's fitted energy and solid Br₂.", "In our tests on five chlorides and bromides, the gap in r²SCAN with a U was up to 1.5 eV too narrow.", "r²SCAN+U+rVV10 can choose the wrong magnetic order, or give one to a crystal that really has none."], "caution": "Some of these results are doubtful; see the notes after them.", "values": {"formation_energy_eV_per_atom": -1.124, "energy_above_hull_meV_per_atom": 24, "band_gap_eV": 2.33, "gap_is_direct": false, "least_direct_gap_eV": 2.36, "density_g_per_cm3": 3.45, "volume_Å3_per_atom": 36.98, "magnetic_order": "antiferromagnetic", "kind_of_order_is_decided_in_this_method": true, "net_moment_μB_per_formula_unit": 0.0, "dimensions_of_bonding": 3, "is_polar": false, "nearest_neighbours_Å": {"Fe–Br": 2.35, "Rb–Br": 3.46}, "neighbours": {"Rb": "8 Br at 3.46 to 3.55 Å", "Fe": "4 Br (3 at 2.35 and 1 at 2.36 Å) [FeBr₄ tetrahedron]", "Br1": "1 Fe at 2.36 Å and 2 Rb at 3.46 and 3.55 Å", "Br2": "1 Fe at 2.35 Å and 2 Rb at 3.47 and 3.52 Å", "Br3": "1 Fe at 2.35 Å and 2 Rb at 3.46 and 3.51 Å"}, "lowest_mixture_of_other_formulas": [{"formula": "Rb3Fe2Br9", "space_group": "P6_3/mmc", "share_of_atoms": 0.778, "formation_energy_eV_per_atom": -1.287, "structure_is_by_analogy": true}, {"formula": "FeBr3", "space_group": "R-3", "share_of_atoms": 0.222, "formation_energy_eV_per_atom": -0.658, "structure_is_from": "the Materials Project"}], "energy_above_that_mixture_meV_per_atom": 24}, "structure": {"cell": {"a": 6.681, "b": 9.994, "c": 6.736, "beta": 99.4}, "sites": [["Rb", "2e", 0.0801, 0.25, 0.217], ["Fe", "2e", 0.5763, 0.25, 0.7162], ["Br", "2e", 0.2257, 0.25, 0.734], ["Br", "2e", 0.6098, 0.25, 0.3738], ["Br", "4f", 0.267, 0.5611, 0.1181]], "relaxed_in": "r²SCAN+U+rVV10 (U = 2.5 eV on Fe)", "before_relaxation": {"source": "a calculated one from the Alexandria database", "space_group": "P2_1/m", "cell": {"a": 6.868, "b": 10.844, "c": 6.984, "beta": 99.52}, "sites": [["Rb", "2e", 0.1255, 0.25, 0.1794], ["Fe", "2e", 0.6098, 0.25, 0.6893], ["Br", "2e", 0.2669, 0.25, 0.6964], ["Br", "2e", 0.6529, 0.25, 0.3615], ["Br", "4f", 0.2427, 0.5747, 0.1467]]}}, "notes_on_the_results": {"notes": ["The crystal's relaxation moved far from the starting structure.", "Another structure of this formula, one from our own calculations in space group P2_1/c, lies 15 meV per atom below the crystal. That structure has a formation energy of −1.139 eV per atom and 34.9 Å³ per atom, and is listed with 24 atoms in its primitive cell. On its own mesh of k-points, that structure's gap is 2.3 eV in r²SCAN+U+rVV10 (a full calculation may find another magnetic order, and a gap that differs by about 1 eV).", "Occupations of the d shells' natural orbitals, out of 1 for each spin, with U = 2.5 eV on Fe: Fe, majority 1.00 × 5 and minority 0.27 × 2, 0.25, 0.13, 0.12.", "The band gap is indirect, from the zone-boundary point k = (0, 0.5, 0) to the zone-boundary point k = (0.5, 0, 0). The least direct gap lies at the zone-boundary point k = (0, 0.5, 0). Here k is in the reciprocal axes of the conventional cell."]}, "run_times": {"relaxation_and_ground_state": ["The learned potential PET-OMat, first guess at the structure, which DFT may not use (12 atoms): 8 s on 4 vCPUs (AMD EPYC).", "r²SCAN+U+rVV10 single point, 9 runs (12 atoms): from 18 s (16 k-points, light settings) to 36 s (24 k-points, spin-polarised) on 4 vCPUs (Intel Xeon), summing to 3.6 min.", "r²SCAN+U+rVV10 single point, 17 runs (spin-polarised, light settings): from 4 s (24 atoms, 9 k-points) to 39 s (24 atoms, 24 k-points) on 16 vCPUs, summing to 2.9 min.", "r²SCAN+U+rVV10 relaxation, 4 runs (12 atoms, spin-polarised): from 10 s (24 k-points, 7 steps) to 37 s (90 k-points, 2 steps) on 16 vCPUs, summing to 1.7 min.", "r²SCAN+U+rVV10 single point with band energies, 3 runs (12 atoms, 90 k-points, spin-polarised): from 17 s (bands at 46 k-points) to 87 s (bands at 80 k-points) on 16 vCPUs, summing to 2.2 min.", "Together these used 2.0 vCPU-hours."]}}